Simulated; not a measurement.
{"formula": "PdSe2", "space_group": "P2_1/c", "property": "point defect", "of": {"defect": "Cl on Se's site"}, "method": {"name": "r²SCAN+rVV10 supercell at one k-point, searched from several starting structures in PBEsol, corrected for its size, and set against HSE06's band edges", "program": "VASP 6.6.1, with our DFT code for the band edges and the permittivity, and pydefect 0.10.1 for the correction"}, "notes": ["Charges from +1 to −1 were calculated, in a supercell of 48 atoms whose images lie 10.1 Å apart. There, at one mean-value k-point, away from Γ, VASP relaxed eleven defect structures with PBEsol, and then, with r²SCAN+rVV10, the best at each charge that the defect held. A relaxation stops, often at its first step in the second functional, once it is predicted to gain under 4 meV more in the first or 8 meV in the second, and that gain is counted. One that runs out of steps may have up to 50 meV left. The size correction (after Kumagai and Oba) uses a static permittivity of 9.0 to 18.1 by axis.", "Cl₂ is taken as no richer than at 1000 K and 1 bar, and all else is at 0 K."], "caution": "Some of these results are doubtful; see the notes after them.", "values": {"host_band_gap_eV": 1.04, "stable_charges": [0, -1], "further_charges_may_be_stable": true, "transition_levels": [{"charges": "0/-1", "above_valence_band_eV": 0.71, "below_conduction_band_eV": 0.33}], "formation_energy_with_fermi_level_at_valence_band_top_eV": {"+1": 1.83, "0": 1.18, "-1": 1.89}, "formation_energy_with_fermi_level_in_mid_gap_eV": 1.18, "growth_for_these_energies": {"favours_the_defect": "most", "chemical_potentials_from_elements_at_0_K_eV": {"Cl": -1.2, "Se": -0.18}, "in_equilibrium_with": ["Cl₂ gas at 1000 K and 1 bar", "solid PdSe from the Materials Project"]}, "unpaired_electrons": {"0": 1, "-1": 0}, "capture_of_a_carrier": {"charge_before": -1, "captures": "hole", "zero_phonon_line_eV": 0.71, "relaxation_energy_eV": 0.14, "mean_phonon_energy_meV": 16, "huang_rhys_factor": 8.9, "classical_barrier_to_nonradiative_capture_eV": 0.58, "emission_peak_if_radiative_eV": 0.57, "emission_width_at_300_K_eV": 0.2}}, "structure": {"cell": {"a": 4.176, "b": 5.723, "c": 5.88, "beta": 110.62}, "sites": [["Pd", "2a", 0, 0, 0], ["Se", "4e", 0.191, 0.1098, 0.6658]], "relaxed_in": "r²SCAN+rVV10", "starting_structure": "a calculated one from the Alexandria database"}, "ground_state": {"method": "r²SCAN+rVV10", "program": "our DFT code", "energy_above_hull_meV_per_atom": 10, "magnetic_order": "none"}, "notes_on_the_results": {"notes": ["Aligned by the mean electrostatic potential, HSE06's valence-band top lies 0.43 eV below r²SCAN+rVV10's, and its conduction-band bottom 0.19 eV above r²SCAN+rVV10's, whose gap is 0.42 eV with the supercell's settings. Unless it is said below, a deep level stays put while those edges move, so its depth changes by that edge's shift.", "At a charge of 0, with one unpaired electron and 64% of the atoms' spin on one Se and one Pd, it has 2 Pd at 2.42 to 2.45 Å, where Se had 1 Se at 2.40 Å and 2 Pd at 2.45 Å (of which 1 Se is now 3.01 Å away), and lies 0.4 Å off the site. At a charge of −1, it has 2 Pd at 2.39 Å, where Se had 1 Se at 2.40 Å and 2 Pd at 2.45 Å (of which 1 Se is now 3.19 Å away), and lies 0.3 Å off the site.", "At a charge of −1 the defect can capture a hole from the valence-band top, which frees 0.71 eV. The atoms then move, by 6.2 amu^½ Å in mass-weighted distance, and give 0.14 eV to phonons, so the emission peaks at 0.57 eV. By the forces that set off that motion, the phonons' mean energy is 16 meV, and so the Huang–Rhys factor is 8.9. That makes the band 0.11 eV wide at half its height in the cold, and 0.20 eV at 300 K. The two states' parabolas cross 0.58 eV up, which is the classical barrier to capture without light. Any error in HSE06's gap passes into these energies. Stiff modes rule the phonons' mean energy, so the Huang–Rhys factor is a lower bound. In our tests in GaN, this method's emission peaks were 0.15 to 0.9 eV too low.", "The charge +1 would be stable if its energy weren't taken to move with the valence-band top from r²SCAN to HSE06. In our runs HSE06 gave about two thirds of such defects a positive charge, so any level near that band may be wrong, and +1 may be stable.", "At a charge of +1, where it isn't stable, the last carriers may be the band's own, which only so small a cell holds near the defect. Only the nearest neighbours are listed, so longer bonds may be left out.", "The remaining notes are on the crystal's structure and ground state.", "The crystal lies 10 meV per atom above another structure of this formula, one built by analogy with a form of PtSe₂, in space group P-3m1.", "In r²SCAN+rVV10, a gap as narrow as this crystal's is often half the real one, or less."], "on_the_method": {"known_error": "Twenty donors' levels were 0.15 eV from measured ones on average, but the seven deeper than 0.1 eV were 0.4 off and the worst 1.4; formation energies were 0.5 eV off for Schottky and Frenkel pairs, nearly all in halides, and a like calculation of neutral oxygen vacancies was 0.8 eV off."}}, "run_times": {"this_property": ["Our DFT code, r²SCAN single point, 2 runs (6 atoms): 7 s (72 k-points) and 16 s (320 k-points) on 4 vCPUs (AMD EPYC).", "Our DFT code, r²SCAN single point with band energies (6 atoms, 162 k-points, bands at 277 k-points): 10 s on 16 vCPUs (AMD EPYC).", "Our DFT code, r²SCAN single point with band energies, 2 runs (6 atoms, 162 k-points): 10 s (bands at 15 k-points) and 12 s (bands at 44 k-points) on 4 vCPUs (AMD EPYC).", "Our DFT code, HSE06 single point with band energies (6 atoms, 126 k-points, bands at 8 k-points): 2.4 min on 16 vCPUs (Intel Xeon).", "Our DFT code, r²SCAN single point with band energies (6 atoms, 160 k-points, bands at 4 k-points): 16 s on 4 vCPUs (Intel Xeon).", "Our DFT code, r²SCAN DFPT Γ-point phonons, permittivity and Born charges with their ground state (6 atoms, 320 k-points, further k-points of its own for the field's response): 1.8 min on 16 vCPUs (Intel Xeon).", "pydefect, finite-size charge corrections, 11 runs: 2 to 3 s each on 4 vCPUs (AMD EPYC), summing to 25 s.", "Its runs, timed or not, include those on the perfect crystal, and any on an element, but not those behind its hull of competing phases."]}}